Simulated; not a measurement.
{"film": "Rh", "face": "Rh(100)", "precursor": "Rh(EtCp)(cod)", "co_reactants": ["H2O"], "abbreviations": {"EtCpH": "1-ethylcyclopentadiene, C7H10", "EtCp": "ethylcyclopentadienyl, C7H9", "cod": "1,5-cyclooctadiene, C8H12"}, "about": "A calculated cycle of thermal atomic layer deposition (ALD), in growth on one face of the film itself, so it says nothing of nucleation on another material. Its values are calculated, and use a measurement only where they say so. The precursor and the process may never have been tried, and volatility wasn't calculated. * marks an adsorbed species, (g) a gas and (s) a solid. Formulas show which atoms are joined, and no multiple bonds.", "caveat": "In rev-vdW-DF2's tests of this slab with Cl, CO and an adatom, a finer k-mesh than the energies' moved an energy of adsorption by up to 0.01 eV (0.6%), a wider cell (where the site was the same) by 0.007 eV (0.4%), and more held layers by 0.02 eV (1.1%), where the percentages are of those energies' mean size.", "series": ["Thermal ALD on Rh(100) with H2O, in which the metal's precursor changes", "Thermal ALD on Rh(100) from Rh(EtCp)(cod), in which the co-reactant changes", "Thermal ALD from Rh(EtCp)(cod) and H2O, in which the film or its face changes"], "conditions": "Rh(EtCp)(cod) at 10 Pa for 2 s, then H2O at 100 Pa for 10 s, each followed by 5 s in vacuum.", "method": {"slab": "The slab was cut from the crystal at rev-vdW-DF2's lattice (a = 3.811 Å), and is 7.6 Å thick, with its lowest 60% of atoms held. In rev-vdW-DF2 its surface energy is 14% above that of the lowest face that was tried, (111).", "dft": "Plane-wave PAW DFT in our DFT code. Each adsorbed fragment and each step was calculated alone on a slab about 11 to 14 Å wide. Learned potentials proposed poses and paths, and rev-vdW-DF2 gave the structures and the adsorbates' harmonic vibrations. r²SCAN+rVV10, optB88-vdW and RPBE are single points on those. optB88-vdW is close kin to rev-vdW-DF2, so their agreement shows little. RPBE has no dispersion, and can leave a molecule unbound on those structures, which acts as a false barrier to its landing, so its kinetics means little for bulky precursors.", "network": "The steps were listed by rule: the loss of each ligand, the scissions of small fragments, chosen transfers of H and of ligands, and the ways to volatile products. A step outside that list may be faster. A metal complex or silane that any of our cycles doses is taken only in the pose in which it lands, even where a step makes it on the face. Some have a form that is lower by 0.2 to about 2 eV, so such a step can be far too slow. A larger ligand breaks down only by the one or two routes that a rough search with the learned potential PET-MAD found easiest, and takes H in one order. That choice matters: for one Ru precursor, adding other cycles' carbon fragments cut the growth 7 to 600 times, and the precursor's own deposition thousands of times.", "rates": "Harmonic transition-state theory, on the adsorbates' own modes less a saddle's lowest, with those under 50 cm⁻¹ raised to that, and ideal gases with their full entropy. There's no tunnelling, and equivalent paths count once. Diffusion and a molecule's landing in its adsorbed state are assumed to have no barrier. An atom joins or leaves a solid, with no barrier, as a bare adatom. On a flat face a lone one usually lies well above the solid, so the last ligand may leave more easily at a real step or island. A metal atom can also do so with one of the face's O, as at a kink, and in a further run with one halogen. Either can give etching, which may or may not be real. Where DFT's layers of a compound film's own elements, or of Al or Zn, gather into islands, atoms also pass straight between those and the solids, which can speed etching as well as growth, though a step's values are a lone adatom's. Other atoms first have to leave theirs.", "simulation": "Our own mean-field rate equations, with 15 sites a nm² and nothing fitted to measurements, ran from the clean face for up to 100 cycles. Residues can go on building up for thousands, so even a growth that isn't marked as still changing may later fall, or stop. By-products never return, one with a metal, Si or B but no C or H leaves no faster than its vapour pressure in that functional allows (where it isn't also a reactant, and the calculated solids and 100 Pa of O2 can make it up; RPBE's is often many powers of ten above the others', and can give false etching), and the face keeps its structure. In a cycle, residues stay on top and block the face, and a solid that their chemical potentials favour is only noted. The precursor was also run by itself, on the steps that all its cycles on this face share, and once more with its metal's carbides, nitrides, oxides and phosphides free to grow and one atomic layer of the film within reach. Any carbon of its own can also become graphite, with no barrier, in a third such run, and in no other. In those three its own O, and its N except on a nitride, are crowded as its other fragments are. No other solid has a surface of its own, so the model can miss the growth of an oxide that ends a real window. The cycles ended sooner only where they repeated exactly, or were very slow to integrate. Any others are marked as still changing if their deposit varied by over 5% plus 0.005 atoms a nm² in the last 30, unless they swing. A swing's mean can depend on the time steps. Bare foreign adatoms that are under 1e-20 a site name no solid, unless the face also holds islands of them, or bare carbon chains.", "crowding": "A fragment's binding weakens as in DFT's layers of it, or of one with the same two or more atoms other than H, and steeply beyond the densest, which a small cell can make too sharp for a large ligand. Any other, and NH3, is raised by the layer's spreading pressure times its van der Waals footprint, and if it's volatile by at most its binding. Any attraction in DFT's layers is left out, unless single atoms gather into islands. A gas with a calculated vapour pressure counts as volatile above 1e-4 Pa, a sharp switch that can itself start or stop the growth. Only this cycle's own layers lend their curves, so another cycle on this face may crowd the same fragment differently. A molecule that may lie on top of the layer takes almost no room, so one that evaporates slowly can pile up past a layer. A metal complex's saddle is raised as its reactants are, and any other by the mean of its two sides. There are no hydrogen bonds between unlike species, so NH3 and H2O are hindered too much. In 5678 of our rev-vdW-DF2 calculations of a fragment or a saddle in a layer of another, made after this rule was chosen, the mean rise was 0.52 eV, and 0.80 eV by this rule, whose mean error was 0.50 eV (77% of the rises' mean size). 40% of those layers were of O, CO, Cl or F, and 75% on pure metals. A full layer can jam, since a step's products need their whole size in it, which can give a false lack of growth. Growth can be very sensitive to those sizes: making one residue 7% smaller cut one cycle's a hundredfold, and giving fragments that differ only in H their own sizes, in place of one, moved some onsets by over 200 K, in several functionals alike. The model also assumes that H crowds only H, that bare metal atoms crowd only each other, that a co-reactant's own O, N, halogen, Si, B, Al or Zn species crowd only each other (but for O beside a halide or oxide precursor), and that all the rest crowd each other. In DFT's layers those groups do crowd each other. The assumption stands in for a real layer's defects and for reactions on top of it, so the groups' amounts can add up to more than a real face holds. One further run has a single group. Where a layer was calculated in two cells, and its lone fragment binds more strongly in the wider one than in the narrower, that gain is left out, as is any smaller repulsion."}, "checks_against_measurements": ["This model missed our pass mark against published processes (70% of each outcome right, and temperatures within 50 K, better than guessing their median and 75% in order). So did an earlier version, whose cases guided its changes. It ran at its own doses, on flat faces, and is fitted to no case, but wasn't built blind to any. Growth counted, self-limited or not, at any temperature that the paper tried, unless one foreign solid stayed favoured. The figures are rev-vdW-DF2's. Its new cases are too few for a pass. Of 6 processes that grew the metal, it grew it in 3, but all of those are just old cases with one more dose. In 6 that grew an oxide or a nitride, it grew no metal, but nothing else either. For 7 precursors, its temperatures of decomposition were a mean 219 K from the published ones (42% of the absolute temperature; +162 K with its sign), or 120 K (23%; +40 K) if their carbon can become graphite, against 85 K for guessing their median. Many of the published ones are only upper bounds, and one is disputed. On the old cases, which are no test of the changes, it grew the metal in 19 of the 24 that did (RPBE in 4, and rev-vdW-DF2 in 2 if every adsorbate crowds every other), and wrongly in 3 of the 11 that didn't. It was off by 78 K (16%; +58 K) in 18 lowest reported temperatures of growth, against 47 K for guessing, and by 267 K (50%; +255 K) in 8 of decomposition, or 126 K (24%; +37 K) with graphite, against 86 K. Temperatures outside 50 to 650 °C count as those ends, and without graphite 9 of the 15 precursors didn't decompose below 650 °C. Most of the processes that grew the metal burn the ligands of Ru, Rh or Ir, and none confirms the model's growth from a chloride, or of a silicide or an aluminide.", "The model also missed our pass mark on published processes for Co, Cu, Ni, Pt, W and four nitrides, with no silicide or aluminide among them. They were listed beforehand, but the model was then changed after runs on closely related cycles, and a few weren't calculated. In rev-vdW-DF2 it grew the metal in 13 of 15 that did (7 if every adsorbate crowds every other, and 4 in RPBE), though two of those were only a Cu precursor's own decomposition. The count stayed at 13 until more of nitrogen's steps were added, which made it 14, but that came after these results had been seen, so the gain is no test. It grew the metal in just 2 of 12 more that had been set aside as poorer tests. It grew a conducting nitride in 2 of 10 that did, and only from 450 °C. Of 28 that gave an oxide, another nitride or nothing, it wrongly grew the conductor in 11 (4 with that crowding), and nothing in 14. With O₂ or O₃ as the only co-reactant, all 12 processes of Co, Cu, Ni and W really gave oxides, but it gave the metal in 7. It was off by a mean 122 K (23% of the absolute temperature; +89 K with its sign) in 11 lowest reported temperatures of growth, most of all on the nitrides, against 79 K for guessing their median. In 11 temperatures of decomposition, many only bounds and none on Cu or Ni, it was off by 264 K (51%; +264 K), or 135 K (26%; +84 K) with graphite, against 66 K. Those figures count as 650 °C the 2 that didn't grow below that, and the 7 that didn't decompose (1 with graphite).", "Against the tabulated enthalpies of 26 whole reactions of 12 precursors (halides, carbonyls and RuO₄), for each molecule of precursor, the mean absolute error was 1.57 eV (47% of the mean size) in rev-vdW-DF2, 1.59 (47%) in r²SCAN+rVV10, 1.94 (57%) in optB88-vdW and 1.76 (52%) in RPBE. Every one was too far uphill in every method, so the methods' spread doesn't show this error. VASP repeated three of them in all but RPBE, and was a further 0.05 to 0.36 eV uphill (2% to 13% of the error). In rev-vdW-DF2, 93 differences between them of over 0.3 eV (5.1 on average) were 15% off, and 95% had the right sign. So rev-vdW-DF2 missed our pass mark (0.5 eV and 15%). For 3 that burn two precursors' ligands, the mean absolute error was 5.53 eV (8.9% of the mean size) in rev-vdW-DF2, 4.46 (7.1%) in r²SCAN+rVV10, 5.67 (9.1%) in optB88-vdW and 4.88 (7.8%) in RPBE. So rev-vdW-DF2 missed our pass mark (the same).", "Against 15 barriers of small molecules on Ru, Rh, Ir and NiAl, derived from measurements (three are those of functionals that match molecular beams, one of them RPBE), the mean absolute error was 0.41 eV (46% of the mean size) in rev-vdW-DF2, 0.50 (55%) in r²SCAN+rVV10, 0.35 (39%) in optB88-vdW and 0.16 (18%) in RPBE. On average rev-vdW-DF2 put the 7 from the gas 0.56 eV (77%) too low, the 5 splittings on the surface 0.29 eV (31%) too low and the 3 recombinations 0.28 eV (22%) too high. In rev-vdW-DF2, 29 differences between them of over 0.2 eV (0.87 on average) were 58% off, and 86% had the right sign. So rev-vdW-DF2 missed our pass mark (0.2 eV and 25%, with differences under 50% off and 85% right in sign). RPBE met it. Trends between faces are barely tested. No measured case had a halogen, a precursor or a large ligand, or was on Mo or a silicide.", "Against 9 binding energies of H, O and small molecules on Ru, Rh and Ir, derived from measurements, the mean absolute error was 0.33 eV (29% of the mean size) in rev-vdW-DF2, 0.49 (43%) in r²SCAN+rVV10, 0.33 (29%) in optB88-vdW and 0.29 (25%) in RPBE. In rev-vdW-DF2, all of them were too strong. RPBE's error is mostly that of NH₃ and two alkanes, which it binds too weakly or not at all. In rev-vdW-DF2, 7 differences between them of over 0.2 eV (0.61 on average) were 25% off, and 100% had the right sign. So rev-vdW-DF2 missed our pass mark (0.2 eV and 25%, with differences under 50% off and 85% right in sign). Trends between faces are barely tested. No measured case had a halogen, a precursor or a large ligand, or was on Mo or a compound."], "this_network": {"fragments": 112, "steps": {"with a saddle": 142, "with no saddle on their lowest proposed path": 1, "with an estimated top": 6}, "layers": 12}, "how_steps_are_given": "Each functional's list is the reaction energy and the barrier (electronic, in eV), and log10 of the rate constant per second at 200, 300 and 400 °C. All are for the bare face, and count from reactants that lie apart, so crowding changes them. A rate is the constant times each reactant's coverage, and a landing's is for one site at its dose's pressure. The bonds and the prefactor are rev-vdW-DF2's, and the prefactor goes with the electronic barrier at 300 °C. The lists of fastest steps rank only scissions, chosen transfers and desorption, and not additions or most other reverse steps, which may be faster.", "cycle": {"simulation": "rev-vdW-DF2's at 325 °C", "outcome": "self-limited growth", "its last cycle's balance for each Rh atom, to two figures, without traces but with side reactions, which an endless supply of gas can make huge": "Rh(EtCp)(cod)(g) + 29 H2O(g) → Rh(s) + 14 CO2(g) + 0.77 CO(g) + 40 H2(g)", "route": "One closed route along that cycle's net flows, for one unit of Rh. Others run beside it, so its net reaction needn't be the balance.", "net": {"reaction": "Rh(EtCp)(cod)(g) + 30 H2O(g) → Rh(s) + 15 CO2(g) + 81/2 H2(g)", "electronic energy, and free energy at 200, 300 and 400 °C with each gas at 1 bar, in eV": {"rev-vdW-DF2": [14.74, -5.23, -7.89, -10.66], "r²SCAN+rVV10": [18.01, -1.96, -4.62, -7.39], "optB88-vdW": [13.09, -6.88, -9.54, -12.31], "RPBE": [12.93, -7.04, -9.7, -12.47]}, "agreement": "The functionals agree on the sign at 300 °C, where they differ by up to 5.08 eV, or 64% of its mean size.", "by_other_methods": {"about": "Enthalpy at 298 K, partly from measurement. The gases and the solid's free atoms are in each method, in Gaussians, with rev-vdW-DF2's vibrations. The atoms condense by their elements' measured enthalpies of sublimation (CRC Handbook, 2000), and a compound forms from its elements in rev-vdW-DF2. It has no spin–orbit coupling, whose lowering of a heavy atom would put deposition further downhill. No rate or simulation uses it. Against the tabulated enthalpies of 12 reductions of gaseous halides and oxides by H₂, the mean absolute error was 0.46 eV (20% of the mean size) in ωB97M-V, 0.55 (23%) in ωB97M(2) and 0.35 (15%) in CCSD(T). So ωB97M-V missed our pass mark (0.5 eV and 15%). On the 26 reactions by which the slabs' methods were checked, the mean absolute error was 0.72 eV (21% of the mean size) in ωB97M-V, 0.85 (25%) in ωB97M(2) and 0.32 (9.4%) in CCSD(T). On the 3 that burn ligands, the mean absolute error was 1.68 eV (2.7% of the mean size) in ωB97M-V, 1.68 (2.7%) in ωB97M(2) and 0.32 (2.1%) in CCSD(T) (on the 1 that gave a value). No scored case had Rh or Ir.", "enthalpy_at_25_°C_eV": {"CCSD(T)": 13.48, "ωB97M-V": 13.05, "ωB97M(2)": 12.61}}}, "doses": [{"dose": "Rh(EtCp)(cod)", "sum": "Rh(EtCp)(cod)(g) → Rh(s) + CHCHCCCHCHCCH* + CCHCHCHC* + 6 H2(g) + CHC*", "steps": [{"step": "Rh(EtCp)(cod)(g) → Rh(EtCp)(cod)*", "rev-vdW-DF2": [-1.96, 0.0, 3.7, 3.6, 3.6], "r²SCAN+rVV10": [-2.43, 0.0, 3.7, 3.6, 3.6], "optB88-vdW": [-1.99, 0.0, 3.7, 3.6, 3.6], "RPBE": [0.12, 0.12, -2.2, -2.0, -1.7]}, {"step": "Rh(EtCp)(cod)* → Rh(cyclo[CH2CH2CHCHCH2CHCHCH])(EtCp)* + H*", "note": "Its top is the highest of several saddles.", "rev-vdW-DF2": [-1.99, 0.0, 13.0, 13.1, 13.1], "r²SCAN+rVV10": [-2.34, 0.0, 13.0, 13.1, 13.1], "optB88-vdW": [-1.76, 0.0, 13.0, 13.1, 13.1], "RPBE": [-0.74, 0.31, 10.9, 11.1, 11.3], "bonds_at_the_saddle": "C–H 1.46 Å", "log10_prefactor": 13.1}, {"step": "Rh(cyclo[CH2CH2CHCHCH2CHCHCH])(EtCp)* → Rh(EtCp)* + cyclo[CH2CH2CHCHCH2CHCHCH]*", "note": "Its top is the highest of several saddles.", "rev-vdW-DF2": [-0.46, 0.61, 5.0, 6.2, 7.0], "r²SCAN+rVV10": [-0.43, 0.5, 6.1, 7.1, 7.8], "optB88-vdW": [-0.64, 0.56, 5.5, 6.6, 7.4], "RPBE": [-0.96, 1.07, 0.1, 2.1, 3.6], "bonds_at_the_saddle": "Rh–C 2.53 Å", "log10_prefactor": 11.5}, {"step": "cyclo[CH2CH2CHCHCH2CHCHCH]* → cyclo[CH2CHCHCH2CHCHCHCH]* + H*", "rev-vdW-DF2": [-0.61, 0.24, 10.9, 11.1, 11.3], "r²SCAN+rVV10": [-0.73, 0.2, 11.3, 11.5, 11.7], "optB88-vdW": [-0.52, 0.33, 10.0, 10.4, 10.7], "RPBE": [-0.4, 0.37, 9.5, 10.0, 10.3], "bonds_at_the_saddle": "C–H 1.33 Å", "log10_prefactor": 13.3}, {"step": "cyclo[CH2CHCHCH2CHCHCHCH]* → cyclo[CH2CHCHCHCHCHCHCH]* + H*", "rev-vdW-DF2": [-0.48, 0.59, 7.3, 8.3, 9.0], "r²SCAN+rVV10": [-0.57, 0.58, 7.3, 8.3, 9.0], "optB88-vdW": [-0.46, 0.62, 6.9, 8.0, 8.7], "RPBE": [-0.44, 0.61, 7.1, 8.1, 8.8], "bonds_at_the_saddle": "C–H 1.22 Å", "log10_prefactor": 13.4}, {"step": "cyclo[CH2CHCHCHCHCHCHCH]* → cyclo[CCHCH2CHCHCHCHCH]* + H*", "rev-vdW-DF2": [0.23, 0.68, 7.5, 8.5, 9.2], "r²SCAN+rVV10": [0.16, 0.65, 7.7, 8.7, 9.4], "optB88-vdW": [0.34, 0.79, 6.3, 7.5, 8.4], "RPBE": [0.39, 0.83, 5.8, 7.1, 8.0], "bonds_at_the_saddle": "C–H 1.66 Å", "log10_prefactor": 14.4}, {"step": "Rh(EtCp)* → Rh(cyclo[C(CHCH3)CHCHCHCH])* + H*", "rev-vdW-DF2": [-0.61, 0.84, 5.9, 7.1, 8.0], "r²SCAN+rVV10": [-0.8, 0.86, 5.6, 6.9, 7.8], "optB88-vdW": [-0.47, 0.88, 5.4, 6.7, 7.7], "RPBE": [0.17, 1.08, 3.3, 5.0, 6.2], "bonds_at_the_saddle": "C–H 1.84 Å", "log10_prefactor": 14.4}, {"step": "cyclo[CCHCH2CHCHCHCHCH]* → cyclo[CCCH2CHCHCHCHCH]* + H*", "rev-vdW-DF2": [-0.15, 0.46, 9.4, 10.0, 10.5], "r²SCAN+rVV10": [-0.19, 0.47, 9.3, 10.0, 10.4], "optB88-vdW": [-0.09, 0.53, 8.6, 9.4, 10.0], "RPBE": [-0.04, 0.57, 8.2, 9.1, 9.7], "bonds_at_the_saddle": "C–H 1.56 Å", "log10_prefactor": 14.1}, {"step": "Rh(cyclo[C(CHCH3)CHCHCHCH])* → Rh* + cyclo[C(CHCH3)CHCHCHCH]*", "note": "Its top is the highest of several saddles.", "rev-vdW-DF2": [-0.13, 0.61, 6.6, 7.6, 8.4], "r²SCAN+rVV10": [-0.14, 0.65, 6.2, 7.3, 8.1], "optB88-vdW": [-0.17, 0.61, 6.5, 7.6, 8.4], "RPBE": [-0.12, 0.74, 5.2, 6.5, 7.4], "bonds_at_the_saddle": "Rh–C 2.29 Å", "log10_prefactor": 13.0}, {"step": "cyclo[CCCH2CHCHCHCHCH]* → cyclo[CCCH2CHCCHCHCH]* + H*", "rev-vdW-DF2": [0.03, 0.52, 8.7, 9.5, 10.1], "r²SCAN+rVV10": [-0.04, 0.5, 9.0, 9.7, 10.2], "optB88-vdW": [0.61, 7.8, 8.7, 9.4], "RPBE": [0.61, 7.9, 8.8, 9.4], "bonds_at_the_saddle": "C–H 1.62 Å", "log10_prefactor": 14.1}, {"step": "cyclo[CCCH2CHCCHCHCH]* → cyclo[CCCHCHCCHCHCH]* + H*", "rev-vdW-DF2": [0.09, 1.0, 4.4, 5.9, 7.1], "r²SCAN+rVV10": [-0.01, 0.99, 4.5, 6.1, 7.2], "optB88-vdW": [0.13, 1.1, 3.3, 5.1, 6.3], "RPBE": [0.18, 1.12, 3.1, 4.9, 6.1], "bonds_at_the_saddle": "C–H 1.57 Å", "log10_prefactor": 14.7}, {"step": "cyclo[CCCHCHCCHCHCH]* → CHCHCCCHCHCCH*", "rev-vdW-DF2": [-1.08, 0.87, 5.2, 6.7, 7.8], "r²SCAN+rVV10": [-1.11, 0.93, 4.6, 6.2, 7.3], "optB88-vdW": [-1.09, 0.92, 4.7, 6.2, 7.4], "RPBE": [-1.14, 0.95, 4.3, 6.0, 7.2], "bonds_at_the_saddle": "C–C 1.91 Å", "log10_prefactor": 14.4}, {"step": "cyclo[C(CHCH3)CHCHCHCH]* → cyclo[C(CHCH2)CHCHCHCH]* + H*", "rev-vdW-DF2": [-0.33, 0.39, 9.8, 10.3, 10.7], "r²SCAN+rVV10": [-0.42, 0.36, 10.1, 10.6, 10.9], "optB88-vdW": [-0.26, 0.49, 8.8, 9.5, 9.9], "RPBE": [-0.12, 0.58, 7.8, 8.7, 9.2], "bonds_at_the_saddle": "C–H 1.48 Å", "log10_prefactor": 13.8}, {"step": "cyclo[C(CHCH2)CHCHCHCH]* → cyclo[C(CHCH)CHCHCHCH]* + H*", "rev-vdW-DF2": [0.02, 0.51, 8.8, 9.5, 10.0], "r²SCAN+rVV10": [-0.06, 0.47, 9.1, 9.8, 10.2], "optB88-vdW": [0.1, 0.6, 7.8, 8.7, 9.3], "RPBE": [0.15, 0.63, 7.4, 8.4, 9.0], "bonds_at_the_saddle": "C–H 1.62 Å", "log10_prefactor": 13.9}, {"step": "cyclo[C(CHCH)CHCHCHCH]* → CHCHCHCHCCHCH*", "rev-vdW-DF2": [0.38, 1.03, 2.5, 4.4, 5.7], "r²SCAN+rVV10": [0.31, 1.04, 2.4, 4.3, 5.6], "optB88-vdW": [0.37, 1.08, 2.0, 4.0, 5.3], "RPBE": [0.39, 1.07, 2.1, 4.1, 5.4], "bonds_at_the_saddle": "C–C 2.01 Å", "log10_prefactor": 13.4}, {"step": "CHCHCHCHCCHCH* → CHCHCCHCHCHC* + H*", "rev-vdW-DF2": [-0.17, 0.56, 9.3, 10.1, 10.7], "r²SCAN+rVV10": [-0.25, 0.55, 9.3, 10.1, 10.7], "optB88-vdW": [-0.06, 0.67, 8.1, 9.1, 9.8], "RPBE": [-0.08, 0.64, 8.4, 9.4, 10.0], "bonds_at_the_saddle": "C–H 1.49 Å", "log10_prefactor": 15.0}, {"step": "CHCHCCHCHCHC* → CCHCHCHC* + C2H2*", "rev-vdW-DF2": [-0.16, 1.15, 1.5, 3.5, 5.0], "r²SCAN+rVV10": [-0.28, 1.15, 1.5, 3.5, 5.0], "optB88-vdW": [-0.13, 1.17, 1.3, 3.4, 4.9], "RPBE": [-0.19, 1.14, 1.6, 3.7, 5.1], "bonds_at_the_saddle": "C–C 2.00 Å", "log10_prefactor": 13.7}, {"step": "C2H2* → CHC* + H*", "rev-vdW-DF2": [0.09, 0.79, 6.3, 7.5, 8.4], "r²SCAN+rVV10": [-0.01, 0.75, 6.7, 7.9, 8.7], "optB88-vdW": [0.17, 0.86, 5.4, 6.9, 7.9], "RPBE": [0.16, 0.84, 5.7, 7.1, 8.1], "bonds_at_the_saddle": "C–H 1.54 Å", "log10_prefactor": 14.5}, {"step": "2 H* → H2*, with no saddle by assumption", "times": "6", "note": "Many starts of H2* fell apart as they relaxed on the learned potential PET-MAD, so the simulation lets it split and rejoin with no saddle, beside any path that has one. DFT didn't test that.", "reaction_energy_eV": {"rev-vdW-DF2": 0.99, "r²SCAN+rVV10": 1.2, "optB88-vdW": 0.89, "RPBE": 0.8}}, {"step": "H2* → H2(g)", "times": "6", "rev-vdW-DF2": [0.05, 0.05, 11.3, 11.2, 11.2], "r²SCAN+rVV10": [0.08, 0.08, 11.0, 11.0, 11.0], "optB88-vdW": [0.07, 0.07, 11.1, 11.1, 11.1], "RPBE": [-0.05, 0.0, 12.4, 12.1, 11.9], "log10_prefactor": 11.7}, {"step": "Rh* → Rh(s)", "reaction_energy_eV": {"rev-vdW-DF2": -0.83, "r²SCAN+rVV10": -0.84, "optB88-vdW": -0.76, "RPBE": -0.67}}]}, {"dose": "H2O", "sum": "CHCHCCCHCHCCH* + CCHCHCHC* + 30 H2O(g) + CHC* → 15 CO2(g) + 69/2 H2(g)", "steps": [{"step": "CHCHCCCHCHCCH* → CHCCHCHCC* + C2H2*", "rev-vdW-DF2": [-0.47, 1.02, 2.9, 4.8, 6.1], "r²SCAN+rVV10": [-0.67, 1.02, 2.9, 4.8, 6.1], "optB88-vdW": [-0.37, 1.11, 2.0, 4.0, 5.4], "RPBE": [-0.35, 1.03, 2.9, 4.7, 6.0], "bonds_at_the_saddle": "C–C 1.81 Å", "log10_prefactor": 13.7}, {"step": "CHCCHCHCC* → CCCHCHCC* + H*", "rev-vdW-DF2": [0.78, 6.2, 7.5, 8.4], "r²SCAN+rVV10": [0.01, 0.75, 6.6, 7.8, 8.6], "optB88-vdW": [0.17, 0.86, 5.4, 6.8, 7.8], "RPBE": [0.17, 0.84, 5.6, 7.0, 8.0], "bonds_at_the_saddle": "C–H 1.56 Å", "log10_prefactor": 14.4}, {"step": "CCCHCHCC* → CCHCHCC* + C*", "rev-vdW-DF2": [-0.12, 1.32, 0.1, 2.5, 4.2], "r²SCAN+rVV10": [1.41, -0.8, 1.7, 3.5], "optB88-vdW": [-0.09, 1.33, 0.0, 2.4, 4.1], "RPBE": [-0.21, 1.23, 1.1, 3.3, 4.9], "bonds_at_the_saddle": "C–C 1.92 Å", "log10_prefactor": 14.1}, {"step": "CCHCHCHC* → CHCHCHC* + C*", "rev-vdW-DF2": [-0.36, 1.26, 0.3, 2.6, 4.2], "r²SCAN+rVV10": [-0.42, 1.39, -1.1, 1.4, 3.2], "optB88-vdW": [-0.25, 1.26, 0.4, 2.6, 4.2], "RPBE": [-0.29, 1.15, 1.5, 3.5, 5.0], "bonds_at_the_saddle": "C–C 2.04 Å", "log10_prefactor": 13.7}, {"step": "CCHCHCC* → CCHCHC* + C*", "rev-vdW-DF2": [-1.08, 0.86, 3.5, 5.0, 6.1], "r²SCAN+rVV10": [-1.31, 0.79, 4.2, 5.6, 6.6], "optB88-vdW": [-0.9, 0.99, 2.1, 3.8, 5.1], "RPBE": [-0.89, 0.99, 2.1, 3.9, 5.1], "bonds_at_the_saddle": "C–C 1.81 Å", "log10_prefactor": 12.5}, {"step": "CHCHCHC* → CCHCHC* + H*", "rev-vdW-DF2": [-0.41, 0.32, 11.2, 11.6, 12.0], "r²SCAN+rVV10": [-0.52, 0.28, 11.6, 12.0, 12.2], "optB88-vdW": [-0.32, 0.41, 10.3, 10.8, 11.3], "RPBE": [-0.34, 0.38, 10.6, 11.1, 11.5], "bonds_at_the_saddle": "C–H 1.48 Å", "log10_prefactor": 14.4}, {"step": "CCHCHC* → CHCHC* + C*", "times": "2", "rev-vdW-DF2": [0.09, 1.32, -0.6, 1.8, 3.5], "r²SCAN+rVV10": [-0.02, 1.3, -0.4, 1.9, 3.6], "optB88-vdW": [1.35, -0.9, 1.6, 3.3], "RPBE": [0.13, 1.38, -1.2, 1.3, 3.0], "bonds_at_the_saddle": "C–C 1.78 Å", "log10_prefactor": 13.4}, {"step": "CHCHC* → C2H2* + C*", "times": "2", "rev-vdW-DF2": [-1.18, 0.28, 10.6, 11.0, 11.3], "r²SCAN+rVV10": [-1.29, 0.26, 10.9, 11.2, 11.5], "optB88-vdW": [-1.09, 0.41, 9.1, 9.8, 10.3], "RPBE": [-1.07, 0.4, 9.3, 10.0, 10.4], "bonds_at_the_saddle": "C–C 1.74 Å", "log10_prefactor": 13.5}, {"step": "C2H2* → CHC* + H*", "times": "3", "values": "as above"}, {"step": "H2O(g) → H2O*", "times": "30", "rev-vdW-DF2": [-0.52, 0.0, 5.3, 5.2, 5.2], "r²SCAN+rVV10": [-0.65, 0.0, 5.3, 5.2, 5.2], "optB88-vdW": [-0.53, 0.0, 5.3, 5.2, 5.2], "RPBE": [-0.12, 0.0, 4.3, 4.3, 4.4]}, {"step": "CHC* → CH* + C*", "times": "4", "rev-vdW-DF2": [-0.84, 1.13, 1.2, 3.2, 4.6], "r²SCAN+rVV10": [-0.97, 1.11, 1.4, 3.4, 4.8], "optB88-vdW": [-0.72, 1.21, 0.3, 2.5, 4.0], "RPBE": [-0.74, 1.21, 0.4, 2.5, 4.1], "bonds_at_the_saddle": "C–C 1.92 Å", "log10_prefactor": 13.1}, {"step": "CH* → C* + H*", "times": "4", "rev-vdW-DF2": [-0.2, 0.64, 7.6, 8.6, 9.3], "r²SCAN+rVV10": [-0.31, 0.61, 8.0, 9.0, 9.6], "optB88-vdW": [-0.14, 0.74, 6.7, 7.8, 8.7], "RPBE": [0.73, 6.7, 7.9, 8.7], "bonds_at_the_saddle": "C–H 1.39 Å", "log10_prefactor": 14.3}, {"step": "2 H* → H2*, with no saddle by assumption", "times": "69/2", "values": "as above"}, {"step": "H2* → H2(g)", "times": "69/2", "values": "as above"}, {"step": "CO2* → CO2(g)", "times": "15", "rev-vdW-DF2": [0.43, 0.43, 11.8, 12.6, 13.1], "r²SCAN+rVV10": [0.75, 0.75, 8.4, 9.8, 10.7], "optB88-vdW": [0.4, 0.4, 12.2, 12.9, 13.1], "RPBE": [-0.47, 0.0, 13.0, 13.1, 13.1], "log10_prefactor": 16.4}, {"step": "H2O* + O* → 2 OH*", "times": "30", "rev-vdW-DF2": [-0.34, 0.0, 11.4, 11.2, 11.1], "r²SCAN+rVV10": [-0.41, 0.0, 11.3, 11.2, 11.0], "optB88-vdW": [-0.37, 0.0, 11.6, 11.4, 11.2], "RPBE": [-0.29, 0.0, 10.9, 10.8, 10.7], "bonds_at_the_saddle": "O–H 1.03 Å, H–O 1.56 Å", "log10_prefactor": 11.2}, {"step": "OH* → H* + O*", "times": "60", "rev-vdW-DF2": [0.03, 0.86, 5.6, 6.9, 7.8], "r²SCAN+rVV10": [-0.03, 0.95, 4.7, 6.1, 7.2], "optB88-vdW": [0.06, 0.92, 5.0, 6.4, 7.4], "RPBE": [0.17, 0.95, 4.6, 6.1, 7.1], "bonds_at_the_saddle": "O–H 1.44 Å", "log10_prefactor": 14.5}, {"step": "C* + O* → CO*", "times": "15", "rev-vdW-DF2": [-0.24, 1.76, -6.1, -2.8, -0.5], "r²SCAN+rVV10": [-0.05, 1.95, -8.1, -4.5, -2.0], "optB88-vdW": [-0.37, 1.76, -6.1, -2.8, -0.5], "RPBE": [-0.64, 1.67, -5.1, -2.0, 0.2], "bonds_at_the_saddle": "C–O 1.87 Å", "log10_prefactor": 12.6}, {"step": "CO* + O* → CO2*", "times": "15", "rev-vdW-DF2": [0.68, 0.94, 2.1, 3.9, 5.1], "r²SCAN+rVV10": [0.67, 1.07, 0.8, 2.8, 4.1], "optB88-vdW": [0.71, 0.95, 2.0, 3.8, 5.0], "RPBE": [0.76, 0.96, 2.0, 3.7, 5.0], "bonds_at_the_saddle": "O–C 1.75 Å", "log10_prefactor": 12.1}]}]}, "competing_reactions": {"fastest_steps_of_each_reactant_and_ligand": {"Rh(EtCp)(cod)*": [{"step": "Rh(EtCp)(cod)* → Rh(cyclo[CH2CH2CHCHCH2CHCHCH])(EtCp)* + H*", "values": "as above"}, {"step": "Rh(EtCp)(cod)* → Rh(cyclo[C(CHCH3)CHCHCHCH])(cod)* + H*", "rev-vdW-DF2": [-2.05, 0.23, 11.4, 11.6, 11.8], "r²SCAN+rVV10": [-2.38, 0.18, 11.9, 12.1, 12.2], "optB88-vdW": [-1.89, 0.33, 10.4, 10.8, 11.1], "RPBE": [-0.5, 0.35, 10.1, 10.6, 11.0], "bonds_at_the_saddle": "C–H 1.39 Å", "log10_prefactor": 13.7}, {"step": "Rh(EtCp)(cod)* → Rh(cyclo[CCH2CH2CHCHCH2CH2CH])(EtCp)* + H*", "note": "Its top isn't a converged saddle, but is held where a learned potential's was. In DFT further bonds parted beyond its top.", "rev-vdW-DF2": [-2.15, 11.2, 11.4, 11.5], "r²SCAN+rVV10": [-2.52, 0.1, 11.3, 11.5, 11.6], "optB88-vdW": [-2.0, 0.12, 11.1, 11.3, 11.5], "RPBE": [-0.84, 0.06, 11.7, 11.8, 11.9], "log10_prefactor": 12.4}, {"step": "Rh(EtCp)(cod)* → Rh(EtCp)(cod)(g)", "rev-vdW-DF2": [1.96, 1.96, -3.4, 0.3, 2.8], "r²SCAN+rVV10": [2.43, 2.43, -8.3, -3.7, -0.6], "optB88-vdW": [1.99, 1.99, -3.6, 0.1, 2.7], "RPBE": [-0.12, 0.0, 13.0, 13.1, 13.1], "log10_prefactor": 17.6}], "H2O*": [{"step": "H2O* + O* → 2 OH*", "values": "as above"}, {"step": "H2O* → H2O(g)", "rev-vdW-DF2": [0.52, 0.52, 9.7, 10.5, 11.0], "r²SCAN+rVV10": [0.65, 0.65, 8.3, 9.3, 10.0], "optB88-vdW": [0.53, 0.53, 9.6, 10.4, 10.9], "RPBE": [0.12, 0.12, 13.0, 13.1, 13.1], "log10_prefactor": 15.0}, {"step": "H2O* → OH* + H*", "rev-vdW-DF2": [-0.31, 0.62, 7.2, 7.9, 8.5], "r²SCAN+rVV10": [-0.44, 0.6, 7.4, 8.2, 8.7], "optB88-vdW": [-0.31, 0.66, 6.7, 7.6, 8.2], "RPBE": [-0.12, 0.86, 4.6, 5.8, 6.7], "bonds_at_the_saddle": "O–H 1.33 Å", "log10_prefactor": 13.4}], "(EtCp)*": [{"step": "(EtCp)* → cyclo[C(CHCH3)CHCHCHCH]* + H*", "rev-vdW-DF2": [-0.44, 0.23, 11.0, 11.3, 11.4], "r²SCAN+rVV10": [-0.57, 0.17, 11.7, 11.8, 11.9], "optB88-vdW": [-0.4, 0.3, 10.3, 10.6, 10.9], "RPBE": [-0.15, 0.46, 8.5, 9.2, 9.7], "bonds_at_the_saddle": "C–H 1.39 Å", "log10_prefactor": 13.2}], "cod*": [{"step": "cod* → cyclo[CH2CH2CHCHCH2CHCHCH]* + H*", "rev-vdW-DF2": [-0.54, 0.13, 12.2, 12.3, 12.3], "r²SCAN+rVV10": [-0.64, 0.08, 12.7, 12.7, 12.7], "optB88-vdW": [-0.49, 0.21, 11.4, 11.6, 11.8], "RPBE": [-0.41, 0.23, 11.1, 11.4, 11.6], "bonds_at_the_saddle": "C–H 1.36 Å", "log10_prefactor": 13.4}, {"step": "cod* → cyclo[CCH2CH2CHCHCH2CH2CH]* + H*", "rev-vdW-DF2": [-0.37, 0.37, 10.5, 10.9, 11.1], "r²SCAN+rVV10": [-0.52, 0.25, 11.7, 11.9, 12.0], "optB88-vdW": [-0.24, 0.53, 8.7, 9.4, 9.9], "RPBE": [-0.18, 0.58, 8.2, 9.0, 9.5], "bonds_at_the_saddle": "C–H 1.48 Å", "log10_prefactor": 14.1}, {"step": "cod* → cod(g)", "rev-vdW-DF2": [2.36, 2.36, -7.3, -2.9, 0.2], "r²SCAN+rVV10": [2.82, 2.82, -12.2, -6.9, -3.2], "optB88-vdW": [2.28, 2.28, -6.4, -2.1, 0.9], "RPBE": [0.3, 0.3, 13.0, 13.1, 13.1], "log10_prefactor": 17.9}]}, "the_precursor_alone": {"about": "One dose and purge of the precursor on the clean face at 400 °C, in rev-vdW-DF2's simulation.", "gases_given_off_less_taken_up_per_nm2": {"H2(g)": 9.6, "Rh(EtCp)(cod)(g)": -1.2, "C2H2(g)": 0.0069}, "left_on_each_nm2": {"C*": 2.9, "CCCHCHCC*": 1.8, "CCHCHCC*": 0.76}, "one_of_its_routes": "Rh(EtCp)(cod)(g) → Rh(s) + CCCHCHCC* + CCHCHCC* + 17/2 H2(g) + 4 C*", "steps": [{"step": "Rh(EtCp)(cod)(g) → Rh(EtCp)(cod)*", "values": "as above"}, {"step": "Rh(EtCp)(cod)* → Rh(cyclo[CH2CH2CHCHCH2CHCHCH])(EtCp)* + H*", "values": "as above"}, {"step": "Rh(cyclo[CH2CH2CHCHCH2CHCHCH])(EtCp)* → Rh(EtCp)* + cyclo[CH2CH2CHCHCH2CHCHCH]*", "values": "as above"}, {"step": "cyclo[CH2CH2CHCHCH2CHCHCH]* → cyclo[CH2CHCHCH2CHCHCHCH]* + H*", "values": "as above"}, {"step": "cyclo[CH2CHCHCH2CHCHCHCH]* → cyclo[CH2CHCHCHCHCHCHCH]* + H*", "values": "as above"}, {"step": "cyclo[CH2CHCHCHCHCHCHCH]* → cyclo[CCHCH2CHCHCHCHCH]* + H*", "values": "as above"}, {"step": "Rh(EtCp)* → Rh(cyclo[C(CHCH3)CHCHCHCH])* + H*", "values": "as above"}, {"step": "cyclo[CCHCH2CHCHCHCHCH]* → cyclo[CCCH2CHCHCHCHCH]* + H*", "values": "as above"}, {"step": "Rh(cyclo[C(CHCH3)CHCHCHCH])* → Rh* + cyclo[C(CHCH3)CHCHCHCH]*", "values": "as above"}, {"step": "cyclo[CCCH2CHCHCHCHCH]* → cyclo[CCCH2CHCCHCHCH]* + H*", "values": "as above"}, {"step": "cyclo[CCCH2CHCCHCHCH]* → cyclo[CCCHCHCCHCHCH]* + H*", "values": "as above"}, {"step": "cyclo[CCCHCHCCHCHCH]* → CHCHCCCHCHCCH*", "values": "as above"}, {"step": "cyclo[C(CHCH3)CHCHCHCH]* → cyclo[C(CHCH2)CHCHCHCH]* + H*", "values": "as above"}, {"step": "cyclo[C(CHCH2)CHCHCHCH]* → cyclo[C(CHCH)CHCHCHCH]* + H*", "values": "as above"}, {"step": "cyclo[C(CHCH)CHCHCHCH]* → CHCHCHCHCCHCH*", "values": "as above"}, {"step": "CHCHCCCHCHCCH* → CHCCHCHCC* + C2H2*", "values": "as above"}, {"step": "CHCHCHCHCCHCH* → CHCHCCHCHCHC* + H*", "values": "as above"}, {"step": "CHCHCCHCHCHC* → CCHCHCHC* + C2H2*", "values": "as above"}, {"step": "CHCCHCHCC* → CCCHCHCC* + H*", "values": "as above"}, {"step": "CCHCHCHC* → CHCHCHC* + C*", "values": "as above"}, {"step": "CHCHCHC* → CCHCHC* + H*", "values": "as above"}, {"step": "C2H2* → CHC* + H*", "times": "2", "values": "as above"}, {"step": "CHC* → C2* + H*", "times": "2", "rev-vdW-DF2": [0.84, 1.5, -1.5, 1.1, 2.9], "r²SCAN+rVV10": [0.73, 1.49, -1.4, 1.2, 3.0], "optB88-vdW": [0.82, 1.49, -1.4, 1.1, 3.0], "RPBE": [0.9, 1.55, -2.1, 0.6, 2.5], "bonds_at_the_saddle": "C–H 1.63 Å", "log10_prefactor": 14.3}, {"step": "C2* → 2 C*", "times": "2", "rev-vdW-DF2": [-1.88, 0.79, 4.3, 5.7, 6.7], "r²SCAN+rVV10": [-2.01, 0.79, 4.3, 5.7, 6.7], "optB88-vdW": [-1.68, 0.91, 3.0, 4.6, 5.8], "RPBE": [-1.75, 0.85, 3.7, 5.2, 6.3], "bonds_at_the_saddle": "C–C 1.80 Å", "log10_prefactor": 12.7}, {"step": "CCHCHC* + C* → CCHCHCC*", "rev-vdW-DF2": [1.08, 1.94, -7.7, -4.1, -1.5], "r²SCAN+rVV10": [1.31, 2.1, -9.3, -5.5, -2.7], "optB88-vdW": [0.9, 1.89, -7.1, -3.6, -1.1], "RPBE": [0.89, 1.88, -7.0, -3.5, -1.1], "bonds_at_the_saddle": "C–C 1.81 Å", "log10_prefactor": 13.0}, {"step": "2 H* → H2*, with no saddle by assumption", "times": "17/2", "values": "as above"}, {"step": "H2* → H2(g)", "times": "17/2", "values": "as above"}, {"step": "Rh* → Rh(s)", "values": "as above"}]}, "by_thermodynamics": {"about": "Each reactant's most favourable overall reaction by itself or with the film, whatever its rate, among the calculated solids and this network's gases, by rev-vdW-DF2's free energy at 300 °C.", "Rh(EtCp)(cod)": {"reaction": "Rh(EtCp)(cod)(g) → Rh(s) + 39/4 C(s) + 21/4 CH4(g)", "electronic energy, and free energy at 200, 300 and 400 °C with each gas at 1 bar, in eV": {"rev-vdW-DF2": [-5.4, -8.44, -9.0, -9.54], "r²SCAN+rVV10": [-5.55, -8.59, -9.15, -9.69], "optB88-vdW": [-5.59, -8.63, -9.19, -9.73], "RPBE": [-4.87, -7.9, -8.46, -9.0]}, "agreement": "The functionals agree on the sign at 300 °C, where they differ by up to 0.73 eV, or 8% of its mean size."}, "H2O": "none"}, "decomposition_in_the_gas": {"method": "Single points in Gaussian bases in our DFT code, on PBE0-D3(BJ) structures, for the single steps that a search with the learned potential OrbMol-v2 found likeliest. Saddles have transition-state theory's rates, and bonds that break without one a ceiling, from rejoining at every collision. The rates are for 10 Pa of the vapour in 100 Pa of N2, and are forward ones alone, so less is lost where the products rejoin. Surfaces, chains and routes of several steps aren't counted, and can be far faster. Against 5 measured rates of silanes' and aluminium alkyls' eliminations at high pressure, the rates were off by a mean factor of 18.1 in ωB97M-V, 19.8 in PBE0-D3(BJ) and 86.0 in r²SCAN-D4. As free-energy barriers, in ωB97M-V, 8 differences between them of over 0.2 eV (0.68 on average) were 29% off, and 100% had the right sign. So ωB97M-V missed our pass mark (tenfold, with differences under 50% off and 85% right in sign). No transition metal's rate was checked, nor the slowing at low pressure. These rates aren't in the simulation.", "Rh(EtCp)(cod)": {"fastest_at_400_°C": "Rh(EtCp)(cod) → Rh(EtCp) + cod", "doubts": ["A cyclic diene can pass its hydrogens to the metal and on to another ligand, or lose them as H2, in several steps, which the total lacks.", "Some of these results are doubtful; see the notes after them."], "log10 of a ceiling on the calculated channels' forward rate per second at 200, 300 and 400 °C": {"ωB97M-V": [-15.5, -9.0, -4.5], "PBE0-D3(BJ)": [-16.2, -10.0, -5.5], "r²SCAN-D4": [-12.9, -7.2, -3.3], "ωB97M(2)": [-18.1, -11.7, -7.0]}, "notes_on_the_results": {"doubts": ["The fastest channel, Rh(EtCp)(cod) → Rh(EtCp) + cod, needs a change of spin, so its real rate may be lower by many powers of ten.", "ωB97M-V's energy of Rh(EtCp)(cod) → Rh(EtCp) + cod is 54 kJ/mol below CCSD(T)'s 402 (both electronic), so the main value is unsure."]}}, "H2O": {"fastest_at_400_°C": "H2O → OH + H", "log10 of a ceiling on the calculated channels' forward rate per second at 200, 300 and 400 °C": {"ωB97M-V": [-45.4, -36.0, -29.4], "PBE0-D3(BJ)": [-44.1, -35.0, -28.5], "r²SCAN-D4": [-44.1, -34.9, -28.5], "ωB97M(2)": [-45.7, -36.3, -29.6], "CCSD(T)": [-45.7, -36.3, -29.6]}}}}, "simulated_growth": {"about": "Simulated every 25 °C. Growth is the metal's atoms a nm² in the last cycle, and counts from 0.15. It's unlimited, as in chemical vapour deposition, if it's over 30 or if a dose of the precursor by itself still deposits over a quarter as much after 200 to 1,900 s of it, on the shared steps, which lack any traps or routes that this cycle's add. That deposit may then still be changing, by tenfold or more. What one reactant deposits otherwise is named at about that share, and etching is a net loss of the metal. Such rates assume an endless supply of gas. Self-limited growth needn't be saturated, since the cycle may clear the residues that stop a reactant by itself. A window is where growth is self-limited, the metal's share of the deposit is within 9 at.% of the film's, the precursor doesn't go on depositing with its residues, and no foreign solid is named. One is named only if it's favoured at the end of every dose (in unlimited growth, of the precursor's), among the elements and the incomplete set of compounds, nearly all binary, that were calculated. The face also has to hold over one atom a nm² of each of its foreign elements, even if only in whole ligands, so a solid may be favoured within a window too. Of several, the one that gains most for each of its atoms is named, though another may be more stable. Where the cycles swing, and no solid passes that test in all of them, one that passes it in over half of them is named. All four functionals put every checked deposition from a halide, a carbonyl or RuO4 too far uphill, by about half of its enthalpy's mean size, so a lack of growth, or etching, may be false even where they agree.", "doubt": "The precursor's carbon has no sink in the model's main runs, so any that stays shuts the face, and limits the growth by assumption. A lack of deposition by the precursor alone, or a window's upper end, is therefore no sign that it's stable. In the other limit, if its carbon can also become graphite with no barrier, which may be too easy, the precursor alone first goes on depositing at 275 °C in rev-vdW-DF2. Only bare C atoms and chains become graphite, so any other fragments can jam the face, and delay that by over 100 K. Near or below the simulated amounts of O*, DFT's layers rebuild the face or react, so their saturation is unsure, and a real face may go on reacting. Whether rev-vdW-DF2 has a window rests on which adsorbates are assumed to crowd each other.", "rev-vdW-DF2": {"outcomes": {"50 to 175 °C": "no growth of Rh, with solid C favoured", "200 to 225 °C": "no growth of Rh", "250 to 650 °C": "self-limited growth"}, "°C": [100, 150, 200, 250, 300, 350, 400], "Rh in a cycle": [0, 0, 0.017, 0.44, 1.4, 1.3, 1.2], "Rh from the precursor alone, with no sink for its carbon": [0, 0, 0, 0, 0, 0, 0], "Rh from the precursor alone, if its residues can form solids, and its carbon graphite, with no barrier": [0, 0, 0.0061, 0.029, 1.7, 2.6, 14], "C left in broken ligands by its first dose": [23, 23, 23, 23, 22, 19, 17], "at_225_°C_where_the_cycles_give_no_growth": {"left_on_each_nm2": {"O*": 7.6, "CCHCHC*": 2.6, "C*": 1.9, "CCCHCHCHCC*": 0.17}, "most_limiting_step": "C* + O* → CO*, in the dose and purge of H2O. Its barrier on the bare face is 1.76 eV. Made ten times faster both ways, it raises the growth a few cycles later from 0.11 to 0.23, the most of 48 tried that pile up no residue. Over the last 20 of 200 more cycles the mean growth is 0.23 with that haste, and 0.11 without."}}, "r²SCAN+rVV10": {"outcomes": {"50 °C": "no growth of Rh", "75 to 250 °C": "no growth of Rh, with solid C favoured", "275 to 650 °C": "self-limited growth"}, "°C": [100, 150, 200, 250, 300, 350, 400], "Rh in a cycle": [0, 0, 0, 0, 0.7, 1.3, 1.2], "Rh from the precursor alone, with no sink for its carbon": [0, 0, 0, 0, 0, 0, 0], "Rh from the precursor alone, if its residues can form solids, and its carbon graphite, with no barrier": [0, 0, 0, 0, 0, 1.8, 2.7], "C left in broken ligands by its first dose": [23, 23, 23, 23, 22, 20, 18], "at_250_°C_where_the_cycles_give_no_growth": {"left_on_each_nm2": {"O*": 8.2, "CCHCHCHC*": 1.8, "CCHCHC*": 1.3, "CCCHCHCHCC*": 0.72}, "most_limiting_step": "CCHCHC* → CHCHC* + C*, in the dose and purge of H2O. Its barrier on the bare face is 1.30 eV. Made ten times faster both ways, it raises the growth a few cycles later from 0.00075 to 0.0014, the most of 43 tried that pile up no residue. Over the last 20 of 200 more cycles the mean growth is 0.0023 with that haste, and 0.00064 without."}}, "optB88-vdW": {"outcomes": {"50 °C": "no growth of Rh", "75 to 175 °C": "no growth of Rh, with solid C favoured", "200 °C": "no growth of Rh", "225 to 650 °C": "self-limited growth"}, "°C": [100, 150, 200, 250, 300, 350, 400], "Rh in a cycle": [0, 0, 0.016, 0.7, 1.5, 1.5, 1.3], "Rh from the precursor alone, with no sink for its carbon": [0, 0, 0, 0, 0, 0, 0], "Rh from the precursor alone, if its residues can form solids, and its carbon graphite, with no barrier": [0, 0, 0, 0.016, 1.9, 2.7, 11], "C left in broken ligands by its first dose": [23, 23, 23, 23, 23, 21, 19], "at_200_°C_where_the_cycles_give_no_growth": {"left_on_each_nm2": {"O*": 7.8, "CCHCHC*": 4.0, "CCCHCHCHCC*": 0.19, "C*": 0.13}, "most_limiting_step": "CCHCHC* → CHCHC* + C*, in the dose and purge of H2O. Its barrier on the bare face is 1.35 eV. Made ten times faster both ways, it raises the growth a few cycles later from 0.016 to 0.091, the most of 50 tried that pile up no residue. Over the last 20 of 200 more cycles the mean growth is 0.1 with that haste, and 0.016 without."}}, "RPBE": {"outcomes": {"50 to 650 °C": "no growth of Rh"}, "°C": [100, 150, 200, 250, 300, 350, 400], "Rh in a cycle": [0, 0, 0, 0, 0.0055, 0.018, 0.034], "Rh from the precursor alone, with no sink for its carbon": [0, 0, 0, 0, 0, 0, 0], "Rh from the precursor alone, if its residues can form solids, and its carbon graphite, with no barrier": [0, 0, 0, 0, 0, 0, 0], "C left in broken ligands by its first dose": [0.031, 0.051, 0.087, 0.13, 0.18, 0.26, 0.43], "at_400_°C_where_the_cycles_give_no_growth": {"left_on_each_nm2": {"O*": 7.8}, "most_limiting_step": "Rh(EtCp)(cod)* → Rh(cyclo[CCH2CH2CHCHCH2CH2CH])(EtCp)* + H*, in the dose and purge of Rh(EtCp)(cod). Its barrier on the bare face is 0.06 eV. Made ten times faster both ways, it raises the growth a few cycles later from 0.034 to 0.096, the most of 55 tried that pile up no residue. Over the last 20 of 200 more cycles the mean growth is 0.096 with that haste, and 0.034 without."}}, "rev-vdW-DF2, if every adsorbate crowds every other": {"50 to 500 °C": "no growth of Rh, with solid C favoured", "525 to 550 °C": "self-limited growth, with solid C favoured", "575 to 650 °C": "self-limited growth"}}, "one_simulated_cycle": {"about": "Cycle 4 of rev-vdW-DF2's simulation at 325 °C, on each nm². Only the largest amounts are given.", "doses": [{"dose": "Rh(EtCp)(cod)", "gases_given_off_less_taken_up": {"H2O(g)": 6.8, "H2(g)": 2.9, "Rh(EtCp)(cod)(g)": -1.4, "CO(g)": 1.0, "CO2(g)": 0.037, "C2H2(g)": 0.015}, "left_after_its_purge": {"CCHCHCHC*": 0.99, "CCHCHCC*": 0.81, "CCCHCHCC*": 0.8, "C*": 0.63, "CHC*": 0.47, "CHCHCCCHCHCCH*": 0.37}}, {"dose": "H2O", "gases_given_off_less_taken_up": {"H2(g)": 51, "H2O(g)": -47, "CO2(g)": 19}, "left_after_its_purge": {"O*": 8.3}}]}, "simulated_window_up_to_400_°C": {"rev-vdW-DF2": "250 to 400 °C", "r²SCAN+rVV10": "275 to 400 °C", "optB88-vdW": "225 to 400 °C", "RPBE": "none", "agreement": "The functionals disagree on whether there is one.", "rev-vdW-DF2, if every adsorbate crowds every other": "none", "what the precursor's own deposition leaves of each window if its carbon can also become graphite with no barrier": {"rev-vdW-DF2": "250 °C", "r²SCAN+rVV10": "275 to 300 °C", "optB88-vdW": "225 to 250 °C"}, "caveat": "Within rev-vdW-DF2's window, a long dose of the precursor by itself favours solid C. It might go on decomposing on that solid, which the model can't show, so a real window may end far lower.", "solids_within_a_cycle": "At 325 °C rev-vdW-DF2 favours solid C after Rh(EtCp)(cod), by 0.80 eV an atom. The model keeps such atoms on top, for another dose to remove, so a real film may be less pure, or that solid."}}